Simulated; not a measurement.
{"formula": "C29H28O4", "space_group": "I-4", "property": "Bader charges", "method": {"name": "r²SCAN+rVV10, with Bader's analysis of the density", "program": "our DFT code", "known_error": "In our tests on over 100 crystals, our DFT code's and VASP's mean charges of an element differed by 0.01 e in the median, and by about 0.3 e at most, in perchlorates, where our DFT code's match a calculation with all the electrons."}, "notes": ["Sites are numbered by element in the order of the structure's list, and are given only where an element's atoms differ by 0.05 e or more.", "A Bader charge is not an oxidation state: in a salt it's usually smaller, and in an alloy it also counts how the atoms share the space.", "Our own script averages the atoms' charges, and gives any maximum of the density on a bond between two like atoms of a non-metal or metalloid to those atoms.", "The remaining notes are on the crystal's structure and ground state.", "In a crystal of molecules, the gap in r²SCAN+rVV10 was typically 35 to 45% narrower than by G₀W₀ in our tests."], "structure": {"cell": {"a": 11.84, "c": 8.614}, "sites": [["C", "2a", 0, 0, 0], ["C", "8g", 0.0116, 0.3611, 0.4354], ["C", "8g", 0.014, 0.2824, 0.3154], ["C", "8g", 0.0199, 0.1046, 0.1], ["C", "8g", 0.0697, 0.8004, 0.3095], ["C", "8g", 0.0727, 0.6414, 0.5477], ["C", "8g", 0.1554, 0.8028, 0.4206], ["C", "8g", 0.1567, 0.7237, 0.5393], ["H", "8g", 0.0298, 0.179, 0.0257], ["H", "8g", 0.077, 0.425, 0.4393], ["H", "8g", 0.0808, 0.2865, 0.2296], ["H", "8g", 0.074, 0.5796, 0.6407], ["H", "8g", 0.0967, 0.094, 0.1695], ["H", "8g", 0.1312, 0.2185, 0.5864], ["H", "8g", 0.2233, 0.7266, 0.6257], ["O", "8g", 0.0751, 0.8825, 0.1997]], "relaxed_in": "r²SCAN+rVV10", "starting_structure": "a measured one from the Crystallography Open Database"}, "values": {"mean_charges_e": {"C": 0.11, "H": 0.05, "O": -1.17}, "charges_of_unlike_sites_e": {"C1": 0.09, "C2": -0.04, "C3": -0.03, "C4": 0.48, "C5": 0.49, "C6": -0.05, "C7": -0.03, "C8": -0.04, "H1": 0.04, "H2": 0.05, "H3": 0.07, "H4": 0.03, "H5": 0.05, "H6": 0.08, "H7": 0.06}, "mean_basin_volumes_Å3": {"C": 10.5, "H": 6.8, "O": 14.1}}, "ground_state": {"method": "r²SCAN+rVV10", "program": "our DFT code", "energy_above_hull_meV_per_atom": 198, "magnetic_order": "none"}, "notes_on_the_results": {"notes": ["The basins leave out 9% of the cell, where the density is under 0.001 electrons per bohr³."]}, "run_times": {"this_property": ["Our DFT code, r²SCAN+rVV10 single point with Bader charges (61 atoms, 96 k-points): 48 s on 16 vCPUs (Intel Xeon)."]}}